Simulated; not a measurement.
{"formula": "PdH", "space_group": "Fm-3m", "property": "the elastic constants, and the bulk, shear and Young's moduli", "method": {"name": "small strains, starting from the crystal as relaxed in AM05", "program": "VASP 6.6.1", "run_in": "AM05", "as_run": ["VASP strained the relaxed crystal, in AM05."], "in_general": "The cell is strained slightly along each independent direction, its atoms are relaxed, and the elastic constants are read from the stresses, in the ground state's own method and magnetic order. The moduli are Hill's means for a dense polycrystal at 0 K. They say how a perfect crystal gives at first, and nothing of when it yields or breaks. Our DFT code, VASP or ABINIT gives the forces and stresses, and our own scripts fit the constants to them. Outside our DFT code they also relax the atoms, and they correct VASP's stress for its cutoff."}, "notes": ["VASP strained the relaxed crystal, in AM05."], "values": {"bulk_modulus_in_GPa": 204, "shear_modulus_in_GPa": 50, "Young's_modulus_in_GPa": 138}, "structure": {"cell": {"a": 4.065}, "sites": [["Pd", "4a", 0, 0, 0], ["H", "4b", 0.5, 0.5, 0.5]], "relaxed_in": "AM05", "starting_structure": "a measured one from the Crystallography Open Database"}, "notes_on_the_results": {"notes": ["Elastic constants in GPa (atoms relaxed under strains of about 2%): C₁₁ = 247, C₁₂ = 182, C₄₄ = 67.0.", "A polycrystal, by Hill's mean: bulk modulus 204 GPa, shear modulus 49.8 GPa, Young's modulus 138 GPa, Poisson's ratio 0.39."]}, "run_times": {"this_calculation": ["The learned potential PET-OMat, finite-difference Hessian to precondition DFT's relaxation, 2 runs (2 atoms): 1 s each on 4 vCPUs (Intel Xeon).", "VASP, AM05 relaxation in a fixed cell for the elastic constants, 2 runs (2 atoms, 28×28×28 k-mesh, 1 step): 74 to 80 s each on 16 vCPUs (Intel Xeon).", "Together these used 41 vCPU-minutes."]}}